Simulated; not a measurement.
{"fragment": "SiH2I", "formula": "SiH2I", "face": "Mo₃Si(110)", "about": "Part of a network of reactions for the thermal atomic layer deposition of Mo3Si on itself. The slab was cut from the crystal at rev-vdW-DF2's lattice (a = 4.891 Å), and is 6.7 Å thick, with its lowest 44% of atoms held and Si outermost. In rev-vdW-DF2 it had the lowest surface energy of 15 endings of 5 low-index faces that aren't polar, each in its smallest cell, at chemical potentials midway between those of the film's equilibria with its two neighbouring solids. In rev-vdW-DF2's tests of this slab with Cl, CO and an adatom, a finer k-mesh than the energies' moved an energy of adsorption by up to 0.008 eV (0.5%), a wider cell (where the site was the same) by 0.005 eV (0.3%), and more held layers by 0.05 eV (3.1%), where the percentages are of those energies' mean size.", "method": "Plane-wave PAW DFT. rev-vdW-DF2 made the structures and vibrations, from starts that learned potentials proposed, and r²SCAN+rVV10, optB88-vdW and RPBE are single points on those structures. optB88-vdW is close kin to rev-vdW-DF2, so their agreement shows little, and RPBE has no dispersion, so it binds large fragments too weakly. A star marks what is adsorbed. Each fragment is alone in its cell on a clean face, where a film that grows is crowded and rough. Energies are electronic, with no zero-point energy unless they say so. The slab is Mo48Si24, with its lowest 32 atoms held, in a cell of 1.35 nm² by 22.5 Å, with a dipole correction. Its k-mesh is 2×2 shifted for structures and 3×3 shifted for energies, which are extrapolated from a Gaussian smearing of 0.2 eV. Each energy had a search for lower electronic states. rev-vdW-DF2's also tested for a magnet, and the other methods have spin only where it found one. Free molecules and solids were relaxed in rev-vdW-DF2 too, in cells and meshes of their own, and each method has one cutoff for them and the slab. Atoms count as bonded within 1.22 times the sum of their covalent radii plus 0.1 Å, and hollows of different stacking aren't told apart. Wavenumbers are with the slab held still, so by the reduced mass the stretch of a bond to one of its atoms is too low, by up to about half where that atom is much the lighter.", "search": "The learned potential PET-MAD relaxed 40 starts, which were made by docking it at random sites. It then tried 16 changes to the lowest. Another learned potential relaxed 96 more starts. DFT relaxed 5 of the proposed structures.", "known_errors": ["Against 9 binding energies of H, O and small molecules on Ru, Rh and Ir, derived from measurements, the mean absolute error was 0.33 eV (29% of the mean size) in rev-vdW-DF2, 0.49 (43%) in r²SCAN+rVV10, 0.33 (29%) in optB88-vdW and 0.29 (25%) in RPBE. In rev-vdW-DF2, all of them were too strong. RPBE's error is mostly that of NH₃ and two alkanes, which it binds too weakly or not at all. In rev-vdW-DF2, 7 differences between them of over 0.2 eV (0.61 on average) were 25% off, and 100% had the right sign. So rev-vdW-DF2 missed our pass mark (0.2 eV and 25%, with differences under 50% off and 85% right in sign). Trends between faces are barely tested. No measured case had a halogen, a precursor or a large ligand, or was on Mo or a compound.", "A random 75 early fragments were searched again, about three times as hard and from another seed. In rev-vdW-DF2 that found a state over 0.1 eV lower (3% of a mean formation energy) in 6 of them, by at most 0.8 eV. The larger ones among them had had about 50 to 65 starts on PET-MAD, where later ones have 112."], "first_starts_that_became_something_else_on_PET-MAD": {"SiH2* + I*": 8, "SiH* + H* + I*": 1}, "formation_energy_eV": {"reaction": "SiH4(g) + HI(g) → SiH2I* + 1.5 H2(g)", "rev-vdW-DF2": -2.01, "r²SCAN+rVV10": -1.99, "optB88-vdW": -2.01, "RPBE": -1.2, "range": "0.81 eV, 45% of their mean size (0.02 eV without RPBE)", "signs": "agree"}, "in_rev-vdW-DF2": {"bonded": "Si to 1 Mo; I to 1 Mo", "bonds_to_the_slab_Å": {"Si1–Mo(s)": [2.52], "I4–Mo(s)": [2.94]}, "own_bonds_Å": {"Si1–H2": 1.51, "Si1–H3": 1.5, "Si1–I4": 2.68}, "bader_charge_e": -0.22, "bader_charges_e": {"Si1": 1.48, "H2": -0.65, "H3": -0.65, "I4": -0.4}, "work_function_eV": {"clean": 4.7, "with_it": 4.83}, "d_band_centre_of_the_bonded_atoms_when_clean_eV": -0.28, "largest_move_of_a_slab_atom_Å": 0.13, "wavenumbers_cm-1": "38 53 91 95 216 270 435 564 671 924 2063 2088", "poses_and_their_eV_above_it_on_the_structures_mesh": [["Si to 1 Mo; I to 1 Mo", 0.0], ["Si to 3 Mo and 1 Si; H to 1 Mo; I to 1 Si", 0.15], ["Si to 1 Mo and 1 Si; H to 1 Mo; I to 1 Mo", 0.18]], "structure_Å": "Si1 0.00 0.00 2.04; H2 -1.08 -0.57 2.92; H3 1.24 -0.05 2.88; I4 -0.57 2.58 2.45; Mo(s) -0.01 -0.30 -0.47; Mo(s) -0.82 2.75 -0.48"}, "doubts": ["Some of these results are doubtful; see the notes after them."], "notes_on_the_results": {"doubts": ["In DFT 2 of its 5 starts didn't stay whole, and the lowest of those became SiH2* + I*, so this minimum may be a high and short-lived one, whose energy is no guide to how strongly the face binds it."]}, "run_times": ["a search for a fragment's poses with the learned potential PET-MAD (76 atoms): 168 s on 16 vCPUs (AMD EPYC).", "relaxations with a learned potential, and not DFT (76 atoms): 11 s on one shared H100.", "rev-vdW-DF2 relaxation of a slab, 6 runs (72 to 76 atoms): 31 to 189 s each on 16 vCPUs (AMD EPYC).", "rev-vdW-DF2 single point on a slab, with a search for lower electronic states, 3 runs (72 to 76 atoms): 19 to 405 s each on 16 vCPUs (AMD EPYC).", "r²SCAN+rVV10 single point on a slab, with a search for lower electronic states, 2 runs (72 to 76 atoms): 95 to 186 s each on 16 vCPUs (AMD EPYC).", "optB88-vdW single point on a slab, with a search for lower electronic states, 2 runs (72 to 76 atoms): 30 to 74 s each on 16 vCPUs (AMD EPYC).", "RPBE single point on a slab, with a search for lower electronic states, 2 runs (72 to 76 atoms): 39 to 71 s each on 16 vCPUs (AMD EPYC).", "rev-vdW-DF2 force constants of an adsorbate by finite differences in the DFT code (76 atoms): 377 s on 16 vCPUs (AMD EPYC)."]}